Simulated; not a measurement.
{"formula": "Sr2Ca6RhAg", "space_group": "Fm-3m", "property": "relaxed structure and formation energy", "method": {"name": "r²SCAN", "program": "dft", "known_error": "On alloys and other crystals with few anions or none in our tests, it missed measured formation enthalpies by 0.05 eV per atom and volumes by 1.5% on average. Its competing phases and elements may have used any of our builds. Put on one zero, their energies agreed within 0.13 meV per atom in nine of ten, but about one magnetic run in fifty ended in another state."}, "notes": ["A learned potential took the relaxation's first steps, and DFT finished it. No distortion of lower symmetry was looked for, except any that an order of spins or orbitals brings, so the crystal may be unstable against one.", "The hull is built from a list of measured and predicted phases of these elements, in the same method. Most of those were relaxed by a learned potential and then loosely by DFT, which in a few left the potential's cell as it was.", "In our tests the cohesive energies of 22 transition metals missed by 0.4 eV per atom on average, and a compound carries its elements' errors in proportion.", "The states at the Fermi level are averaged over about 0.1 eV.", "The formation energy is relative to fcc Sr (ferromagnetic in r²SCAN, unlike the real metal; the moments lower that metal by about 8 meV per Sr atom), fcc Ca, fcc Rh and fcc Ag.", "Our list of phases has no other structure of this formula, so none was compared."], "caution": "Some of these results are doubtful; see the notes after them.", "values": {"formation_energy_eV_per_atom": -0.171, "energy_above_hull_meV_per_atom": 24, "cohesive_energy_eV_per_atom": 2.61, "band_gap_eV": 0.0, "states_at_fermi_level_per_eV_per_atom": 0.53, "unenhanced_sommerfeld_coefficient_mJ_per_K2_per_mol_of_atoms": 1.25, "density_g_per_cm3": 2.67, "volume_Å3_per_atom": 38.97, "magnetic_order": "ferromagnetic", "kind_of_order_is_decided_in_this_method": false, "net_moment_μB_per_formula_unit": 0.83, "dimensions_of_bonding": 3, "is_polar": false, "nearest_neighbours_Å": {"Ca–Rh": 2.78, "Ca–Ag": 3.02, "Sr–Ca": 4.1}, "neighbours": {"Sr": "12 Ca at 4.10 Å [cuboctahedron]", "Ca": "1 Rh at 2.78 Å, 1 Ag at 3.02 Å (Rh–Ca–Ag 180°), 4 Ca at 3.93 Å and 4 Sr at 4.10 Å", "Rh": "6 Ca at 2.78 Å [octahedron]", "Ag": "6 Ca at 3.02 Å [octahedron]"}, "lowest_mixture_of_other_formulas": [{"formula": "Ca5Rh", "space_group": "Pnma", "share_of_atoms": 0.429, "formation_energy_eV_per_atom": -0.215, "structure_is_from": "the Materials Project"}, {"formula": "Ca6RhAg2", "space_group": "P-62m", "share_of_atoms": 0.257, "formation_energy_eV_per_atom": -0.287, "structure_is_by_analogy": true}, {"formula": "Sr", "share_of_atoms": 0.2}, {"formula": "Ca5Ag3", "space_group": "I4/mcm", "share_of_atoms": 0.114, "formation_energy_eV_per_atom": -0.257, "structure_is_from": "the Materials Project"}], "energy_above_that_mixture_meV_per_atom": 24}, "structure": {"cell": {"a": 11.595}, "sites": [["Sr", "8c", 0.25, 0.25, 0.25], ["Ca", "24e", 0.2396, 0, 0], ["Rh", "4a", 0, 0, 0], ["Ag", "4b", 0.5, 0.5, 0.5]], "relaxed_in": "r²SCAN", "before_relaxation": {"source": "a calculated one from the Alexandria database", "space_group": "Fm-3m", "cell": {"a": 11.596}, "sites": [["Sr", "8c", 0.25, 0.25, 0.25], ["Ca", "24e", 0.2399, 0, 0], ["Rh", "4a", 0, 0, 0], ["Ag", "4b", 0.5, 0.5, 0.5]]}}, "notes_on_the_results": {"notes": ["The magnetic order is undecided, since no order with opposed spins was tried. DFT often gives a metal weak moments that the real one lacks, so this one's may not be real."]}, "run_times": {"relaxation_and_ground_state": ["The learned potential PET-MAD, first guess at the structure, which DFT may not use (10 atoms): 12 s on 4 vCPUs (AMD EPYC).", "r²SCAN single point, 5 runs (10 atoms): from 9 s (5×5×5 k-mesh, light settings) to 29 s (5×5×5 k-mesh, spin-polarised, light settings) on 4 vCPUs, summing to 87 s.", "r²SCAN relaxation, 4 runs (10 atoms): from 7 s (6×6×6 k-mesh, 3 steps) to 16 s (5×5×5 k-mesh, spin-polarised, 4 steps) on 16 vCPUs (AMD EPYC), summing to 51 s.", "r²SCAN single point with band energies (10 atoms, 6×6×6 k-mesh, bands at 29 k-points, spin-polarised): 18 s on 16 vCPUs (AMD EPYC).", "Together these used 25 vCPU-minutes."]}}